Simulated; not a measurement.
{"formula": "AgHf2(PO4)3", "space_group": "R-3c", "property": "elastic stiffness", "method": {"name": "r²SCAN, from the stresses under strains of about 1% with the atoms relaxed, at 0 K", "program": "dft", "known_error": "In our tests of r²SCAN on semiconductors and insulators without moments, the bulk modulus was typically 6% from the measured one (167 crystals), and the shear modulus 4%, mostly too high (57)."}, "notes": ["The constants are the independent ones, in Voigt's notation, with x along a and y in the plane of a and b.", "The first three moduli are a polycrystal's, as Hill's means of Reuss's and Voigt's bounds, and they give the sound speeds and the Debye temperature. The hydrostatic bulk modulus is a single crystal's, in the limit of zero pressure. The minimum conductivity is Cahill's estimate of what vibrations alone would carry in the same solid fully disordered, at high temperature, and isn't the crystal's.", "An elastically stable crystal can still have unstable vibrations.", "The values leave out spin–orbit coupling.", "The remaining notes are on the crystal's structure and ground state.", "r²SCAN puts Cu's and Ag's filled d levels too high, so such a compound's gap is typically 0.8 to 1.5 eV too narrow, and can close."], "values": {"bulk_modulus_GPa": 125, "shear_modulus_GPa": 50.1, "young_modulus_GPa": 132, "poisson_ratio": 0.32, "elastically_stable": true, "elastic_constants_GPa": {"C11": 206, "C12": 101, "C13": 90.3, "C33": 159, "C44": 54.1, "C14": -12.4}, "density_g_per_cm3": 4.87, "hydrostatic_bulk_modulus_GPa": 123, "bulk_modulus_bounds_GPa": [123, 126], "shear_modulus_bounds_GPa": [48.7, 51.4], "universal_anisotropy_index": 0.3, "bulk_over_shear_modulus": 2.49, "young_moduli_along_x_y_z_GPa": [134, 134, 106], "linear_compressibilities_along_x_y_z_per_TPa": [2.1, 2.1, 3.91], "longitudinal_sound_speed_km_per_s": 6.27, "transverse_sound_speed_km_per_s": 3.21, "mean_sound_speed_km_per_s": 3.59, "debye_temperature_K": 442, "minimum_lattice_thermal_conductivity_W_per_m_K": 1.2}, "structure": {"cell": {"a": 8.83, "c": 22.731}, "sites": [["Ag", "6b", 0, 0, 0], ["Hf", "12c", 0, 0, 0.1451], ["P", "18e", 0.2895, 0, 0.25], ["O", "36f", 0.0177, 0.2, 0.195], ["O", "36f", 0.0247, 0.195, 0.9121]], "relaxed_in": "r²SCAN", "starting_structure": "a calculated one from the Materials Cloud three-dimensional crystals database, as copied in the data set Massive Atomic Diversity"}, "ground_state": {"method": "r²SCAN", "program": "dft", "energy_above_hull_meV_per_atom": 0, "magnetic_order": "none"}, "run_times": {"this_property": ["r²SCAN relaxation in a fixed cell for the elastic constants, 5 runs (36 atoms, 50 k-points): from 16 s (2 steps) to 51 s (6 steps) on 16 vCPUs (AMD EPYC), summing to 3.1 min."]}}